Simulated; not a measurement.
{"material": "amorphous Si₆₉B₃₁ oxide", "family": "silicate glasses and oxynitrides", "design": {"base": "Si", "second": "B", "second_percent": 31, "third": null, "third_percent": 0, "fourth": null, "fourth_percent": 0, "nitrogen": 0}, "nominal_atomic_percent": {"B": 10.9, "O": 64.85, "Si": 24.25}, "method": "One cell of this glass, which learned potentials quenched from the melt and DFT then relaxed. One cell's values scatter about the glass's. Springs kept the hot anions from pairing. So fast a quench leaves more disorder than a real glass has, and the composition may really crystallise or unmix. VASP then calculated the cells in r²SCAN+rVV10 at one k-point, without spin. A cell counts as relaxed if no force is over 0.15 eV/Å. A learned potential proposes how the ions follow a strain or a field, and directions in which it slides are pinned. That can leave one cell's modulus a fifth too high. The moduli are Voigt's averages, an upper bound. Neighbours are counted within 1.32 times the cation's usual distance to its three nearest anions, and their means are over the cations. The mean bond length averages each kind of bond's median. The formation energy is from the elements' crystals and molecules, whose runs had their own cutoff and k-meshes, with no correction. The electrons' responses are plain r²SCAN's. The spectrum is of independent electrons on a finer mesh, with the empty bands raised by HSE06's shift. Tauc's line is fitted where α is 30,000 to 200,000 per cm, and no gap is given where it ends well below the cells' lowest transitions. The index is at 633 nm, from ε∞ in a finite field, with that spectrum's dispersion.", "check_against_measurements": {"summary": "Against measurements on dense films and bulk glasses of oxides and oxynitrides, this method's mean error, and its root-mean-square error in a change, were: density 1% low and 5% (45 cases); Young's modulus 18% low and 21% (29 cases); index 1% high and 3% (34 cases); dielectric constant κ 3% low and 37% (76 cases); Tauc gap 13% low and 23% (31 cases, and 1 with no value). Over amorphous materials of all sorts, they were 1% high and 2% for 50 bond lengths, and 1% high and 13% for 53 coordination numbers. No formation energy or thermal conductivity was compared.", "properties": {"density": {"bar": "met", "least_change_taken_as_resolved": "12%"}, "Young's modulus": {"bar": "missed, with an error in a change of 21% (23% among films), against a bar of 11% and 64% for predicting no change", "least_change_taken_as_resolved": "26%"}, "refractive index": {"bar": "missed, with an error in a change of 4.1% among films, against a bar of 3.5% and 19% for predicting no change", "least_change_taken_as_resolved": "7%"}, "dielectric constant κ": {"bar": "missed, with an error in a change of 37% (45% among films), against a bar of 15% and 90% for predicting no change", "least_change_taken_as_resolved": "57%"}, "Tauc gap": {"bar": "missed, with an error in a change of 23%, against a bar of 9% and 39% for predicting no change", "least_change_taken_as_resolved": "26%"}, "mean bond length": {"bar": "missed, with an error in a change of 2.7% among films, against a bar of 2% and 22% for predicting no change", "least_change_taken_as_resolved": "4%"}, "mean coordination number": {"bar": "missed, with an error in a change of 13% (15% among films), against a bar of 10% and 69% for predicting no change", "least_change_taken_as_resolved": "17%"}}}, "atoms_in_the_cell": {"B": 12, "O": 66, "Si": 24}, "density_g_per_cm3": 2.186, "youngs_modulus_gpa": 54.883, "mean_coordination": 3.667, "mean_bond_length_angstrom": 1.55, "formation_energy_ev_per_atom": -2.852, "static_dielectric_constant": 3.69, "refractive_index": 1.474, "tauc_gap_ev": 8.47, "bulk_modulus_gpa": 39.213, "shear_modulus_gpa": 21.663, "electronic_dielectric_constant": 2.151, "hse06_gap_between_levels_at_gamma_ev": 7.379, "failures": [], "structure_from_the_learned_potential": {"cubic_cell_side_angstrom": 11.204, "positions_angstrom": {"B": [[6.461, 4.098, 5.677], [9.796, 4.197, 7.327], [10.886, 10.919, 9.902], [0.947, 1.739, 9.767], [3.969, 4.081, 1.721], [10.634, 10.551, 3.122], [6.033, 5.285, 8.826], [9.342, 4.427, 2.475], [9.321, 9.154, 10.406], [6.886, 3.174, 7.751], [8.938, 2.679, 9.04], [0.598, 5.148, 3.168]], "O": [[4.305, 1.5, 4.659], [5.379, 3.908, 4.907], [9.275, 2.4, 10.339], [9.894, 3.132, 8.167], [4.774, 0.873, 10.281], [8.887, 8.993, 9.131], [10.804, 7.48, 1.154], [8.029, 10.87, 7.524], [9.93, 9.71, 2.324], [6.972, 5.348, 5.754], [8.306, 7.43, 6.382], [10.01, 9.326, 6.725], [6.641, 6.334, 8.186], [3.783, 8.375, 7.089], [0.981, 1.801, 8.415], [2.045, 0.766, 3.645], [1.727, 8.374, 5.543], [5.53, 5.45, 10.08], [6.11, 6.658, 3.231], [5.417, 0.311, 1.543], [1.365, 2.769, 10.543], [8.663, 8.598, 0.239], [5.882, 9.403, 8.187], [10.392, 11.08, 8.638], [6.247, 10.398, 5.702], [7.648, 2.503, 8.657], [7.141, 3.688, 0.021], [10.732, 0.662, 2.799], [8.375, 9.343, 4.651], [8.132, 4.926, 2.913], [2.995, 4.004, 0.785], [5.655, 0.75, 7.757], [10.469, 4.877, 3.075], [3.512, 2.068, 8.242], [3.029, 1.385, 0.942], [10.45, 9.901, 10.697], [0.1, 10.104, 4.24], [7.13, 6.18, 0.839], [4.085, 8.292, 9.916], [6.159, 2.384, 2.956], [1.04, 2.637, 2.044], [10.606, 4.372, 6.254], [2.247, 0.903, 6.273], [3.566, 10.552, 8.567], [0.566, 0.593, 10.419], [3.5, 10.104, 0.448], [0.267, 2.48, 4.593], [4.49, 7.966, 1.587], [2.172, 7.743, 0.504], [10.496, 7.7, 4.769], [4.048, 7.799, 4.376], [7.045, 3.057, 6.401], [5.937, 4.058, 8.22], [1.222, 4.889, 4.364], [7.806, 1.401, 1.132], [5.14, 4.686, 1.428], [8.54, 7.504, 2.578], [8.855, 5.145, 7.64], [1.864, 3.457, 6.518], [1.316, 8.214, 2.98], [1.297, 5.77, 2.166], [3.517, 10.221, 5.068], [3.768, 3.459, 2.929], [9.395, 3.496, 1.486], [5.978, 9.234, 3.366], [7.357, 0.148, 3.4]], "Si": [[3.023, 0.537, 4.908], [7.46, 6.317, 2.422], [2.067, 2.676, 0.792], [4.182, 0.36, 0.504], [4.357, 0.777, 8.724], [6.462, 10.633, 7.284], [1.125, 7.297, 1.656], [6.211, 4.987, 0.26], [2.149, 2.095, 7.357], [3.319, 8.682, 5.546], [9.29, 8.419, 5.592], [9.334, 10.056, 7.981], [0.684, 3.798, 5.445], [9.505, 8.342, 1.603], [0.625, 8.57, 4.396], [0.728, 1.641, 3.285], [4.302, 9.083, 8.48], [8.385, 2.75, 0.456], [6.983, 10.069, 4.297], [7.712, 6.082, 6.982], [5.091, 7.913, 3.122], [6.687, 1.039, 2.238], [3.605, 8.499, 0.299], [4.896, 2.784, 3.877]]}}, "structure_relaxed_by_dft": {"cubic_cell_side_angstrom": 11.221, "positions_angstrom": {"B": [[6.462, 4.081, 5.691], [9.844, 4.238, 7.356], [10.886, 10.928, 9.92], [0.949, 1.725, 9.777], [3.973, 4.081, 1.714], [10.638, 10.574, 3.123], [6.079, 5.277, 8.849], [9.362, 4.44, 2.5], [9.32, 9.158, 10.417], [6.946, 3.132, 7.759], [9.01, 2.684, 9.068], [0.61, 5.16, 3.175]], "O": [[4.318, 1.487, 4.634], [5.363, 3.908, 4.934], [9.312, 2.396, 10.378], [9.972, 3.209, 8.243], [4.787, 0.876, 10.298], [8.874, 9.016, 9.141], [10.813, 7.502, 1.169], [8.026, 10.874, 7.501], [9.926, 9.735, 2.328], [6.989, 5.328, 5.773], [8.299, 7.446, 6.375], [10.02, 9.334, 6.747], [6.653, 6.337, 8.189], [3.78, 8.41, 7.093], [1.0, 1.771, 8.422], [2.037, 0.774, 3.639], [1.719, 8.391, 5.55], [5.563, 5.451, 10.1], [6.109, 6.654, 3.236], [5.41, 0.358, 1.56], [1.347, 2.766, 10.553], [8.665, 8.609, 0.243], [5.878, 9.429, 8.199], [10.356, 11.118, 8.669], [6.219, 10.403, 5.702], [7.748, 2.451, 8.625], [7.179, 3.689, 0.011], [10.736, 0.674, 2.807], [8.376, 9.371, 4.668], [8.157, 4.949, 2.947], [2.986, 4.013, 0.785], [5.665, 0.761, 7.765], [10.501, 4.889, 3.074], [3.521, 2.081, 8.258], [3.016, 1.391, 0.918], [10.462, 9.893, 10.704], [0.086, 10.124, 4.244], [7.152, 6.17, 0.854], [4.077, 8.322, 9.929], [6.19, 2.414, 2.973], [1.036, 2.652, 2.044], [10.632, 4.379, 6.259], [2.276, 0.909, 6.272], [3.572, 10.585, 8.577], [0.567, 0.575, 10.431], [3.527, 10.125, 0.465], [0.266, 2.491, 4.595], [4.495, 7.97, 1.587], [2.17, 7.779, 0.515], [10.498, 7.722, 4.776], [4.049, 7.807, 4.381], [7.038, 3.026, 6.401], [6.037, 4.031, 8.278], [1.236, 4.892, 4.37], [7.82, 1.4, 1.144], [5.151, 4.672, 1.412], [8.542, 7.524, 2.589], [8.884, 5.173, 7.637], [1.865, 3.454, 6.529], [1.305, 8.234, 2.989], [1.305, 5.793, 2.171], [3.503, 10.23, 5.043], [3.779, 3.46, 2.926], [9.398, 3.496, 1.518], [5.991, 9.23, 3.364], [7.344, 0.15, 3.415]], "Si": [[3.028, 0.537, 4.894], [7.471, 6.325, 2.439], [2.055, 2.686, 0.784], [4.186, 0.375, 0.507], [4.369, 0.791, 8.739], [6.455, 10.652, 7.28], [1.121, 7.32, 1.663], [6.235, 4.979, 0.263], [2.162, 2.091, 7.364], [3.313, 8.697, 5.545], [9.292, 8.44, 5.602], [9.327, 10.078, 7.989], [0.691, 3.805, 5.454], [9.509, 8.362, 1.611], [0.613, 8.59, 4.404], [0.72, 1.652, 3.283], [4.297, 9.108, 8.49], [8.413, 2.745, 0.47], [6.976, 10.081, 4.304], [7.726, 6.092, 6.985], [5.092, 7.913, 3.124], [6.696, 1.058, 2.253], [3.611, 8.519, 0.301], [4.906, 2.792, 3.881]]}}, "run_times": ["melt and quench on the learned potential PET-MAD-S 1.6, 4 runs (97 to 102 atoms): 2,838 to 7,088 s each on 4 vCPUs (AMD EPYC, Intel Xeon).", "r²SCAN+rVV10 relaxation in VASP, 6 runs (97 to 102 atoms): 223 to 1,832 s each on 16 vCPUs (AMD EPYC, Intel Xeon).", "r²SCAN response to a field in VASP, 4 runs (97 to 102 atoms): 559 to 1,445 s each on 16 vCPUs (AMD EPYC, Intel Xeon).", "r²SCAN response to a field in VASP (again, by damped steps, as the Born charges had missed their sum rule), 3 runs (97 to 102 atoms): 922 to 1,291 s each on 16 vCPUs (AMD EPYC, Intel Xeon).", "r²SCAN+rVV10 force constants in VASP, 4 runs (97 to 102 atoms): 431 to 1,774 s each on 16 vCPUs (AMD EPYC, Intel Xeon).", "r²SCAN+rVV10 elastic constants in VASP, 6 runs (97 to 102 atoms): 643 to 1,110 s each on 16 vCPUs (AMD EPYC, Intel Xeon).", "HSE06 levels in VASP, 4 runs (97 to 102 atoms): 81 to 156 s each on 16 vCPUs (AMD EPYC).", "r²SCAN optical spectrum in VASP, 4 runs (97 to 102 atoms): 395 to 621 s each on 16 vCPUs (AMD EPYC, Intel Xeon).", "melt and quench on the learned potential PET-MAD-S 1.6 (with VASP's single points, to correct its pressure), 2 runs (97 to 102 atoms): 2,573 to 3,877 s each on 4 vCPUs (Intel Xeon)."]}